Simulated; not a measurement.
{"formula": "Ti3B3N", "space_group": "Cmcm", "property": "Bader charges", "method": {"name": "r²SCAN, with Bader's analysis of the density", "program": "our DFT code", "known_error": "In our tests on over 100 crystals, our DFT code's and VASP's mean charges of an element differed by 0.01 e in the median, and by about 0.3 e at most, in perchlorates, where our DFT code's match a calculation with all the electrons."}, "notes": ["Sites are numbered by element in the order of the structure's list, and are given only where an element's atoms differ by 0.05 e or more.", "A Bader charge is not an oxidation state: in a salt it's usually smaller, and in an alloy it also counts how the atoms share the space.", "Our own script averages the atoms' charges, and gives any maximum of the density on a bond between two like atoms of a non-metal or metalloid to those atoms.", "Electrons between the atoms, as in an electride, count as an atom's unless the density has a maximum there."], "values": {"mean_charges_e": {"Ti": 1.57, "B": -0.94, "N": -1.88}, "charges_of_unlike_sites_e": {"Ti1": 1.54, "Ti2": 1.68, "Ti3": 1.48, "B1": -0.83, "B2": -0.77, "B3": -1.22}, "mean_basin_volumes_Å3": {"Ti": 8.6, "B": 9.4, "N": 11.8}}, "structure": {"cell": {"a": 3.179, "b": 27.504, "c": 3.015}, "sites": [["Ti", "4c", 0, 0.0477, 0.25], ["Ti", "4c", 0, 0.714, 0.25], ["Ti", "4c", 0, 0.8596, 0.25], ["B", "4c", 0, 0.4202, 0.25], ["B", "4c", 0, 0.484, 0.25], ["B", "4c", 0, 0.6133, 0.25], ["N", "4c", 0, 0.7875, 0.25]], "relaxed_in": "r²SCAN", "starting_structure": "a calculated one, made by putting other elements into a structure from the Materials Project or the Crystallography Open Database and relaxing it with the learned potential PET-OMat"}, "ground_state": {"method": "r²SCAN", "program": "our DFT code", "energy_above_hull_meV_per_atom": 20, "magnetic_order": "none"}, "run_times": {"this_property": ["Our DFT code, r²SCAN single point with Bader charges (14 atoms, 640 k-points): 12 s on 16 vCPUs (AMD EPYC)."]}}